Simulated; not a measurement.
{"formula": "SrPd2Pt3", "space_group": "P6/mmm", "property": "electric field gradients and quadrupole couplings", "method": {"name": "r²SCAN", "program": "our DFT code", "known_error": "These runs use's own PAW data, which differ from the ground state's."}, "notes": ["The gradients are for atoms at rest. Vzz is the tensor's principal value of largest size. A coupling is the size of eQVzz/h, for the isotope's tabulated quadrupole moment Q (Stone, IAEA, INDC(NDS)-0833, 2021).", "Spin–orbit coupling is left out, which can move the gradients at and beside Pt. In our tests it moved some heavy elements' by next to nothing, and Bi's in Bi₂Se₃ by over half.", "We haven't compared a gradient at Pt with measurement, so the known error doesn't cover it."], "caution": "Some of these results are doubtful; see the notes after them.", "structure": {"cell": {"a": 5.405, "c": 4.391}, "sites": [["Sr", "1a", 0, 0, 0], ["Pd", "2c", "1/3", "2/3", 0], ["Pt", "3g", 0.5, 0, 0.5]], "relaxed_in": "r²SCAN", "starting_structure": "a calculated one from the Open Quantum Materials Database"}, "values": {"sites": {"Sr": {"Vzz_1e21_V_per_m2": 4.54, "asymmetry": 0.0, "isotope": "87Sr", "quadrupole_coupling_size_MHz": 33.5, "highest_NQR_line_MHz": 5.59}, "Pd": {"Vzz_1e21_V_per_m2": -3.34, "asymmetry": 0.0, "isotope": "105Pd", "quadrupole_coupling_size_MHz": 53.2, "highest_NQR_line_MHz": 16.0}, "Pt": {"Vzz_1e21_V_per_m2": -12.4, "asymmetry": 0.79, "Vzz_axis": "at right angles to c"}}}, "ground_state": {"method": "r²SCAN", "program": "our DFT code", "energy_above_hull_meV_per_atom": 0, "magnetic_order": "none"}, "notes_on_the_results": {"notes": ["By Löwdin's projections in our DFT code, Pt's d orbitals hold 8.96 electrons, and dxy + dx²−y² − (dxz + dyz)/2 − dz² is +0.22, with z along the axis of Vzz. These counts move charge from anions to cations, so they compare only between sites with like neighbours, and to about 0.03 electron. A positive imbalance makes Vzz more positive, but uneven p orbitals, which aren't counted, often outweigh it.", "The gradient at Pd and Pt is what is left of large parts that cancel. In our repeats of gradients over 0.3 × 10²¹ V/m² that passed our other checks, our DFT code's and VASP's sizes differed by over a quarter at 3 of 36 sites of Pd.", "At Sr and Pd, a coarser mesh of k-points may change the gradient by up to a quarter, or by 0.04 × 10²¹ V/m² where it is small."]}, "run_times": {"this_property": ["Our DFT code, r²SCAN single point with electric field gradients (6 atoms, 4,275 k-points): 42 s on 4 vCPUs (Intel Xeon).", "Our DFT code, r²SCAN single point with electric field gradients on a coarser k-mesh as a check (6 atoms, 2,160 k-points): 44 s on 4 vCPUs (Intel Xeon).", "Our DFT code, r²SCAN single point (6 atoms, 891 k-points): 16 s on 4 vCPUs (AMD EPYC).", "Together these used 6.8 vCPU-minutes."]}}